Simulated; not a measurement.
{"formula": "K2ReCl6", "space_group": "P4/mnc", "property": "relaxed structure and formation energy", "method": {"name": "r²SCAN+rVV10", "program": "dft"}, "notes": ["The values with spin–orbit coupling rest on a further run, with no atom moved and the spins started along c. All the others leave it out.", "The hull is built from a list of measured and predicted phases of these elements, in the same method. Most of those were relaxed by a learned potential and then loosely by DFT, which in a few left the potential's cell as it was.", "In our tests the cohesive energies of 22 transition metals missed by 0.4 eV per atom on average, and a compound carries its elements' errors in proportion.", "A label such as Cl1 counts that element's sites, in the structure's order.", "The formation energy is relative to bcc K, hcp Re and Cl₂ molecules.", "Without a U, the gap in r²SCAN+rVV10 of a compound with moments on an open d shell can be several times too narrow.", "The magnetic orders were compared without spin–orbit coupling, which is strong on Re, and can change which is lowest.", "r²SCAN+rVV10 can choose the wrong magnetic order, or give one to a crystal that really has none."], "structure": {"cell": {"a": 6.819, "c": 9.917}, "sites": [["K", "4d", 0, 0.5, 0.25], ["Re", "2a", 0, 0, 0], ["Cl", "4e", 0, 0, 0.2384], ["Cl", "8h", 0.2125, 0.273, 0]], "relaxed_in": "r²SCAN+rVV10", "before_relaxation": {"source": "a calculated one from the Open Quantum Materials Database", "space_group": "P4/mnc", "cell": {"a": 6.888, "c": 10.26}, "sites": [["K", "4d", 0, 0.5, 0.25], ["Re", "2a", 0, 0, 0], ["Cl", "4e", 0, 0, 0.2318], ["Cl", "8h", 0.198, 0.2813, 0]]}}, "values": {"formation_energy_eV_per_atom": -1.635, "energy_above_hull_meV_per_atom": 0, "cohesive_energy_eV_per_atom": 3.6, "band_gap_eV": 1.67, "gap_is_direct": false, "least_direct_gap_eV": 1.9, "density_g_per_cm3": 3.44, "volume_Å3_per_atom": 25.62, "magnetic_order": "antiferromagnetic", "kind_of_order_is_decided_in_this_method": true, "net_moment_μB_per_formula_unit": 0.0, "formation_energy_with_spin_orbit_eV_per_atom": -1.627, "band_gap_with_spin_orbit_eV": 1.64, "dimensions_of_bonding": 3, "is_polar": false, "nearest_neighbours_Å": {"Re–Cl": 2.36, "K–Cl": 3.26}, "neighbours": {"K": "12 Cl (4 at 3.26, 4 at 3.41 and 4 at 3.67 Å) [KCl₁₂ cuboctahedron]", "Re": "6 Cl at 2.36 Å [ReCl₆ octahedron]", "Cl1": "1 Re at 2.36 Å and 4 K at 3.41 Å", "Cl2": "1 Re at 2.36 Å and 4 K (2 at 3.26 and 2 at 3.67 Å)"}, "lowest_mixture_of_other_formulas": [{"formula": "KReCl6", "space_group": "C2/c", "share_of_atoms": 0.444, "formation_energy_eV_per_atom": -1.272, "structure_is_from": "OQMD"}, {"formula": "KCl", "space_group": "Fm-3m", "share_of_atoms": 0.333, "formation_energy_eV_per_atom": -2.288, "structure_is_from": "the Materials Project"}, {"formula": "ReCl3", "space_group": "R-3m", "share_of_atoms": 0.222, "formation_energy_eV_per_atom": -0.916, "structure_is_from": "the Materials Project"}], "energy_above_that_mixture_meV_per_atom": -103}, "measured": ["Measured on K2ReCl6 (Fm-3m): density 3.34 g/cm³.", "Measured on K2ReCl6 (Fm-3m): density 3.34 g/cm³ (298 K).", "Measured on K2ReCl6 (Fm-3m): formation enthalpy -1333 kJ/mol.", "Measured on K2ReCl6 (Fm-3m): formation enthalpy -1333 kJ/mol, or -1.535 eV/atom (solution thermochemistry).", "Measured on K2ReCl6 (cubic, Fm-3m): formation enthalpy -1312 kJ/mol (298 K).", "Measured on K2ReCl6 (Fm-3m): volume 26.64 Å³/atom (diffraction)."], "notes_on_the_results": {"notes": ["DFT reaches this structure both by itself and after a learned potential has taken the relaxation's first steps. No distortion of lower symmetry was looked for, except any that an order of spins or orbitals brings, so the crystal may be unstable against one.", "Another structure of this formula, a measured one (COD 1010264) in space group Fm-3m, lies 1 meV per atom above the crystal, which counts as a tie, and has nearly the same volume.", "The band gap is indirect, from A to Z. The least direct gap lies at A."], "on_the_method": {"known_error": "On compounds with a large volume per atom in our tests, it missed measured formation enthalpies by 0.06 eV per atom and volumes by 1.7% on average. Its competing phases and elements may have used any of our builds. Put on one zero, their energies agreed within 0.13 meV per atom in nine of ten, but about one magnetic run in fifty ended in another state."}}, "run_times": {"relaxation_and_ground_state": ["The learned potential PET-MAD, first guess at the structure, which DFT may not use (18 atoms): 13 s on 4 vCPUs (Intel Xeon).", "r²SCAN+rVV10 single point, 6 runs (18 atoms): from 12 s (18 k-points, light settings) to 27 s (36 k-points, spin-polarised) on 4 vCPUs (Intel Xeon), summing to 2.0 min.", "r²SCAN+rVV10 single point, 5 runs (spin-polarised): from 10 s (36 atoms, 9 k-points, light settings) to 22 s (36 atoms, 8 k-points, light settings) on 16 vCPUs, summing to 69 s.", "r²SCAN+rVV10 relaxation, 2 runs (18 atoms, spin-polarised): 12 s (18 k-points, 5 steps) and 28 s (36 k-points, 7 steps) on 16 vCPUs (Intel Xeon).", "r²SCAN+rVV10 single point with band energies, 3 runs (18 atoms, spin-polarised): from 10 s (96 k-points, bands at 20 k-points) to 57 s (96 k-points, bands at 38 k-points) on 16 vCPUs, summing to 81 s.", "r²SCAN+rVV10+SOC single point with band energies (18 atoms, 18 k-points, bands at 12 k-points): 25 s on 16 vCPUs (Intel Xeon).", "Together these used 66 vCPU-minutes."]}}